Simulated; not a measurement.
{"formula": "RbAgThSe3", "space_group": "Cmcm", "property": "refractive index and optical absorption", "method": {"name": "r²SCAN+rVV10 by independent particles, moved to HSE06's gap, without excitons, local fields, phonons or spin–orbit coupling", "program": "dft", "known_error": "In our tests on 54 crystals with direct gaps over 1.2 eV, it missed the refractive index measured below the gap by 3% on average, while Abbe numbers were about a quarter too high, and absorption near the edge was often only half the measured."}, "notes": ["The onsets share the error of HSE06's gap. In our tests on 80 compounds of Cu or Ag, HSE06 missed the measured gap by 0.35 eV on average, and was usually too narrow.", "Coordinates of k are in the reciprocal axes of the conventional cell.", "The remaining notes are on the crystal's structure and ground state.", "r²SCAN+rVV10 puts Cu's and Ag's filled d levels too high, so such a compound's gap is typically 0.6 to 1.1 eV too narrow, and can close."], "values": {"refractive_index_at_long_wavelengths": 2.43, "electronic_permittivity": 5.91, "refractive_index_at_589_nm": 2.61, "refractive_index_at_589_nm_by_polarisation": {"along a": 2.69, "along b": 2.44, "along c": 2.69}, "birefringence_at_long_wavelengths": 0.188, "birefringence_at_589_nm": 0.25, "abbe_number": 9.9, "onset_of_direct_absorption_at_1_per_μm_eV": 3.07, "onset_above_band_gap_eV": 0.3, "onset_of_direct_absorption_at_10_per_μm_eV": 3.55, "direct_absorption_at_589_nm_per_μm": 0, "efficiency_of_an_ideal_solar_cell_0.5_μm_thick_by_direct_absorption_percent": 4.2}, "structure": {"cell": {"a": 4.315, "b": 14.827, "c": 11.043}, "sites": [["Rb", "4c", 0, 0.2537, 0.25], ["Ag", "4c", 0, 0.5389, 0.25], ["Th", "4a", 0, 0, 0], ["Se", "4c", 0, 0.9324, 0.25], ["Se", "8f", 0, 0.3704, 0.5467]], "relaxed_in": "r²SCAN+rVV10", "starting_structure": "a calculated one from the Open Quantum Materials Database"}, "ground_state": {"method": "r²SCAN+rVV10", "program": "dft", "energy_above_hull_meV_per_atom": 0, "magnetic_order": "none"}, "notes_on_the_results": {"notes": ["Every transition is moved up by 0.41 eV, which makes the least direct gap 2.84 eV, as in HSE06. The band gap in HSE06 is 2.77 eV, and without phonons nothing is absorbed between the two.", "The transition across r²SCAN+rVV10's least direct gap, at the zone-boundary point k = (0, 1, 0), is weak: its Kane energy 2|p|²/m is 0.19 eV, as a mean over polarisations (0.56 along a, 0.00 along b and 0.00 along c). The first transition at that point whose mean Kane energy is 1 eV or more lies 0.93 eV higher.", "Some polarisation reaches 1 per μm at 2.90 eV, and at 3.21 eV all of them do, a spread of 0.30 eV. By axis, it is first reached at 2.90 eV along a, 3.20 eV along b and 3.21 eV along c.", "Up to 10 eV, the mean ε₂, smoothed by 0.1 eV, has peaks of 10 at 4.1 eV, 6.5 at 6.9 eV and 6.4 at 7.8 eV.", "Sunlight (AM1.5G) offers 3.3 mA/cm² above the band gap of 2.77 eV, of which a film 500 nm thick on a mirror, with no reflection at its front, absorbs 1.8 by direct transitions. With only the radiative loss of a perfect absorber with that gap, a film's efficiency would be 4.2%.", "Spin–orbit coupling, which is left out, narrows the band gap by 0.07 eV, but hardly changes the least direct one."]}, "run_times": {"this_property": ["HSE06 single point with band energies (12 atoms, 24 k-points, bands at 5 k-points): 24 s on 16 vCPUs (AMD EPYC).", "r²SCAN+rVV10 single point with independent-particle optics (12 atoms, 81 k-points, 175 bands, k·p interpolation between the k-points): 1.9 min on 4 vCPUs (AMD EPYC).", "r²SCAN+rVV10 single point with independent-particle optics (12 atoms, 81 k-points, 1 k-point for the optics, 47 empty bands): 40 s on 4 vCPUs (AMD EPYC).", "Together these used 17 vCPU-minutes."]}}